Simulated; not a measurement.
{"step": "Si–H + H in a bond of the channel → bare Si + H₂, in a cell of charge +1", "site": "a dangling bond on Si, backed by three Si", "place": "0.6 Å into the Si from interface 1, the upper (001) face of Si under HfO₂", "stack": "HfO₂ on Si(001)", "series": ["H that takes the H off one passivated site (at H111, a dangling bond on Si, backed by three Si) in a stack of HfO₂ on Si(001), by that H", "the step X–H + H in a bond of the channel → bare X + H₂, in a cell of charge +1 (X is the site's own atom), at the dangling bonds in a stack of HfO₂ on Si(001)"], "model": "The clean cell has 237 atoms and is 10.9 × 10.9 Å in the plane. It repeats 17 Å of Si and 14 Å of amorphous HfO₂, with no vacuum. The cell is a periodic stack of 17 Å of Si(001), at its own r²SCAN lattice in the plane, and 14 Å of amorphous HfO₂, of about 10.0 g/cm³. The channel's two faces have 24 Si–O and 4 Si–H bonds, and 2 Si–Si between their own atoms. The film has just enough oxygen to close every shell. The learned potentials NEP89 and PET-MAD melted the film and cooled it over about 160 ps, with restraints that kept the faces' chosen bonds, the layers and a small dipole, and kept it from crystallising. It was chosen from several such quenches for a clean gap and a weak field in the channel, in r²SCAN. r²SCAN made and undid 24 defects in it, to let it settle, and relaxed its atoms and its period. A real interface has many local structures, and this is only one model.", "method": "Plane-wave PAW DFT in our DFT code, with waves that fade out about a cutoff of 510 eV and end at 561, the one k-point (¼, ¼, ¼) and 0.01 eV of Gaussian smearing. A model of springs sketched routes for this step, with its possible partners and the sides from which they meet. A learned potential followed those, and proposed 4 routes. The meta-GGA r²SCAN took a single point at each one's top, and relaxed the ends of each, with all atoms free in a fixed lattice. It ran a climbing-image nudged elastic band of five inner images on 3 of them, and the one with about the lowest top is given, with a preference for the named bonds and for low ends. The values in the screened hybrid HSE06 and the double range-separated hybrid HISS are single points on r²SCAN's structures. A charge's periodic images are removed by this study's own solution of Komsa and Pasquarello's model for layered dielectrics. A band edge is the bulk's in the same functional, lined up by the potential in its layer. Every functional's start, top and end were solved with a search for lower electronic states. This is one step at one site of one model, and another mechanism can be lower. The energies have no vibrations, tunnelling or temperature.", "known_errors": "Against 10 measured activation energies of H₂'s reaction with dangling bonds and of the H's loss, with zero-point terms, HSE06 was 0.35 eV off on average (16% of their size). That missed our marks, but beat predicting no change between like cases. The others' mean misses were: HISS 0.36 eV (17%), r²SCAN 0.39 eV (18%). At the Si and Ge of a channel, its barriers counted from H₂ in the gas were on average 0.33 eV too low (21%), and its energies to free an H atom 0.48 eV too high (18%). Some of the measured barriers count from H₂ dissolved in the oxide, which could move that first error by 0.1 eV (6%) either way. Those are all in Si, SiGe, SiC or SiO₂, and no other material's, passivant's or step's energy was checked. This stack's HSE06 barrier for holes from Si into amorphous HfO₂, as a mean over its interfaces, is 0.20 eV (8%) under the median of 6 laboratories' measurements, which span 0.6 eV. This stack's HSE06 barrier for electrons from the valence edge of Si into amorphous HfO₂, as a mean over its interfaces, is 0.07 eV (2%) under one laboratory's measurement. In 162 cases drawn at random, a wider search from another seed found a top over 0.1 eV lower in r²SCAN for 11, by up to 1.05 eV (65% of its barrier). In 124 cases, VASP's r²SCAN barrier on the same structures differed by 0.01 eV on average (0.9%). A site alone was relaxed once from the clean stack's structure, with no search for lower forms. ", "notes": ["HSE06 gave no path of its own. Its end relaxed to quite another structure. The hybrids' values are single points on r²SCAN's path."], "conventions": "The reaction energy is the end's less the start's. Each is this route's own local minimum, with the reactants or the products side by side, and their lowest form can lie well under it. Atoms keep their numbers in the clean stack, but for added ones and the site's own H, which follow those, and z runs across the layers. Each near atom is given in one periodic image, so a bond may cross the cell's edge. An IAO charge is an atom's charge in our DFT code's intrinsic atomic orbitals. This thin cell's gap is wider than the bulk's, so it can hold a carrier on atoms that it would leave in a thick layer.", "bonds_in_r²SCAN": {"broken": ["Si96–H239", "Si99–H239", "Si100–H238"], "formed": ["Si96–Si99", "H238–H239"]}, "barrier_eV": {"HSE06": 2.49, "HISS": 2.86, "r²SCAN": 2.38}, "reverse_barrier_eV": {"HSE06": 1.84, "HISS": 2.08, "r²SCAN": 1.75}, "reaction_energy_eV": {"HSE06": 0.65, "HISS": 0.77, "r²SCAN": 0.62}, "eV over the neutral dangling bond alone, H₂ in the gas and a hole at the valence edge of Si": {"start": {"HSE06": -0.59, "HISS": -0.89, "r²SCAN": -0.29}, "top": {"HSE06": 1.9, "HISS": 1.97, "r²SCAN": 2.08}, "end": {"HSE06": 0.06, "HISS": -0.11, "r²SCAN": 0.33}}, "agreement_of_the_functionals": {"spread_of_the_barrier": "0.48 eV, or 19% of HSE06's barrier", "all_give_the_reaction_energy_one_sign": true}, "paths": {"r²SCAN": {"distance_along_it_angstrom": [0.0, 1.27, 2.61, 3.41, 4.47, 5.3, 6.26], "uncorrected_energy_eV": [0.0, 0.55, 2.39, 1.19, 0.8, 0.7, 0.63], "lengths_angstrom": {"Si96–Si99": [3.1, 2.88, 2.51, 2.4, 2.38, 2.37, 2.36], "Si96–H239": [1.58, 1.59, 1.8, 2.41, 3.1, 3.58, 4.14], "Si99–H239": [1.66, 1.68, 1.99, 2.29, 2.6, 2.64, 2.73], "Si100–H238": [1.48, 1.49, 1.72, 2.39, 2.83, 2.72, 2.5], "H238–H239": [4.09, 2.86, 1.26, 0.75, 0.74, 0.75, 0.75]}}}, "hydrogen's_vibrations_in_r²SCAN": {"moving_atoms_with_all_others_held": ["H238", "H239"], "harmonic_modes_per_cm": {"start": [421, 573, 588, 786, 1919, 2224], "top": ["1513i", 567, 667, 905, 986, 1333], "end": [207, 258, 341, 457, 511, 4200]}, "zero_point_energy_to_add_eV": {"barrier": {"H": -0.127, "D": -0.09}, "reverse_barrier": {"H": -0.094, "D": -0.067}, "reaction_energy": {"H": -0.033, "D": -0.023}}}, "rates": {"about": "Estimates as (kT/h) exp(−barrier/kT), with any zero-point term above, and with no entropy or tunnelling. They are for atoms that already lie as at that end, so the supply of a reactant isn't in them. A barrier under 0.15 eV has none, nor has a path with no top between its ends, or an end that is held or that lies over a dip. The isotope ratio is from the harmonic partition functions of the modes above. An error of 0.1 eV is a factor of 18 at 125 °C, and of 6 at 400 °C.", "forward at 125 °C": {"log10_per_second": {"HSE06": -17.0, "HISS": -21.7, "r²SCAN": -15.6}, "spread_in_decades": 6.1, "rate_over_that_with_D_for_every_moving_H": 3.4}, "forward at 400 °C": {"log10_per_second": {"HSE06": -4.5, "HISS": -7.3, "r²SCAN": -3.7}, "spread_in_decades": 3.6, "rate_over_that_with_D_for_every_moving_H": 2.1}, "reverse at 125 °C": {"log10_per_second": {"HSE06": -9.2, "HISS": -12.2, "r²SCAN": -8.0}, "spread_in_decades": 4.2, "rate_over_that_with_D_for_every_moving_H": 4.0}, "reverse at 400 °C": {"log10_per_second": {"HSE06": 0.1, "HISS": -1.7, "r²SCAN": 0.7}, "spread_in_decades": 2.4, "rate_over_that_with_D_for_every_moving_H": 2.7}}, "electrons_in_HSE06": {"gap of Si, eV": 1.13, "start": {"iao_charges": {"H238": -0.06, "H239": -0.14, "Si100": 0.06, "Si96": 0.12, "Si99": 0.84}, "localised orbitals over the valence edge of Si": [{"eV": 1.22, "spin": "both", "filling": 0.0, "largest_shares": {"Si99": 0.08, "Si96": 0.06, "H239": 0.05, "Si89": 0.03}}]}, "top": {"iao_charges": {"H238": -0.06, "H239": 0.06, "Si100": 0.09, "Si96": -0.1, "Si99": 0.72}, "localised orbitals over the valence edge of Si": [{"eV": 0.52, "spin": "both", "filling": 0.0, "largest_shares": {"Si100": 0.16, "H239": 0.09, "Si96": 0.09, "Si99": 0.09}}]}, "end": {"iao_charges": {"H238": 0.02, "H239": 0.02, "Si100": 0.23, "Si96": -0.14, "Si99": 0.65}, "localised orbitals over the valence edge of Si": [{"eV": 0.59, "spin": "both", "filling": 0.0, "largest_shares": {"Si100": 0.34, "Si84": 0.06, "Si74": 0.05, "Si92": 0.05}}]}}, "ends_in_r²SCAN": {"start": [{"atom": "H238", "bonds_angstrom": {"Si100": 1.477}}, {"atom": "H239", "bonds_angstrom": {"Si96": 1.576, "Si99": 1.659}, "bond_angles_degrees": [146.9]}, {"atom": "Si100", "bonds_angstrom": {"H238": 1.477, "Si91": 2.342, "Si92": 2.364, "Si99": 2.38}, "bond_angles_degrees": [100.5, 102.7, 109.0, 113.3, 114.2, 116.5]}, {"atom": "Si96", "bonds_angstrom": {"H239": 1.576, "Si104": 2.308, "Si83": 2.322, "Si88": 2.331}, "bond_angles_degrees": [103.2, 104.8, 106.9, 108.6, 113.0, 119.2]}, {"atom": "Si99", "bonds_angstrom": {"O110": 1.582, "H239": 1.659, "Si89": 2.335, "Si100": 2.38}, "bond_angles_degrees": [97.9, 100.4, 108.7, 111.5, 117.0, 118.3]}], "end": [{"atom": "H238", "bonds_angstrom": {"H239": 0.753}}, {"atom": "H239", "bonds_angstrom": {"H238": 0.753}}, {"atom": "Si100", "bonds_angstrom": {"Si92": 2.311, "Si91": 2.332, "Si99": 2.412}, "bond_angles_degrees": [114.1, 116.9, 118.3]}, {"atom": "Si96", "bonds_angstrom": {"Si104": 2.319, "Si83": 2.351, "Si88": 2.356, "Si99": 2.363}, "bond_angles_degrees": [100.2, 102.1, 105.7, 110.7, 117.6, 118.8]}, {"atom": "Si99", "bonds_angstrom": {"O110": 1.604, "Si89": 2.334, "Si96": 2.363, "Si100": 2.412}, "bond_angles_degrees": [97.4, 97.6, 110.8, 113.8, 115.3, 118.6]}]}, "near_atoms_in_r²SCAN_angstrom": {"start": {"H239": [-0.34, -1.24, -0.71], "H238": [2.72, 0.78, 1.09], "Si96": [-1.16, -0.44, -1.79], "Si99": [1.15, -1.58, -0.07], "Si100": [2.54, 0.33, -0.3], "O110": [0.68, -1.95, 1.4], "O106": [-1.24, 2.12, 0.22], "Si104": [-2.38, 1.06, -0.53], "Si91": [1.59, 2.07, -1.55], "Si83": [0.33, 0.81, -3.07], "Si97": [-0.09, 3.24, -0.4], "O115": [-3.45, 0.28, 0.36], "O157": [-0.27, 1.36, 3.33], "Hf146": [-0.27, -2.53, 3.09], "O108": [0.19, 3.93, 1.06], "Si88": [-2.49, -2.04, -2.84], "Si89": [1.83, -3.31, -1.48], "O164": [2.17, 2.92, 2.57], "Si84": [3.14, -1.94, -2.88], "Si92": [4.44, -0.64, -1.34], "Si80": [-1.06, 2.14, -4.41], "O210": [2.03, 0.27, 4.62], "O192": [4.4, 0.51, 2.62], "Hf168": [1.36, 2.2, 4.52], "Si79": [-3.82, -0.62, -4.21], "Si98": [3.41, -4.43, -0.08], "Hf224": [4.17, 2.63, 2.75], "Hf182": [3.84, -0.76, 4.19], "O112": [-5.42, 2.53, 0.98]}, "top, those over 0.1 Å from the start": {"H239": [0.0, 0.0, 0.0], "H238": [1.03, 0.43, 0.58], "Si96": [-0.88, -0.47, -1.49], "Si99": [0.94, -1.73, -0.3], "Si100": [2.34, 0.14, -0.5], "O110": [0.52, -2.12, 1.19], "Si88": [-2.35, -2.01, -2.68], "Si89": [1.84, -3.44, -1.55], "Si92": [4.48, -0.62, -1.24], "Si79": [-3.72, -0.63, -4.11]}, "end, those over 0.1 Å from the start": {"H239": [1.59, 0.16, 1.63], "H238": [1.8, 0.88, 1.62], "Si96": [-0.94, -0.63, -1.56], "Si99": [0.78, -1.63, -0.28], "Si100": [2.46, 0.06, -0.65], "O110": [0.5, -1.93, 1.27], "Si104": [-2.28, 0.94, -0.52], "Si88": [-2.4, -2.02, -2.77], "Si92": [4.54, -0.67, -1.34]}}, "other_routes_in_r²SCAN": ["Its top lies 1.41 eV under the given one's, and in it O192–H238 also forms and H238–H239 doesn't change as named.", "Its top lies 0.15 eV over the given one's."], "run_times": ["r²SCAN relaxation in our DFT code (237 atoms): 120 s on 16 vCPUs (AMD EPYC).", "r²SCAN single point with a search for lower states in our DFT code, 5 runs (236 to 238 atoms): 216 to 1,067 s each on 16 vCPUs (AMD EPYC, Intel Xeon).", "sketches of the reaction's routes from a model of springs: 5 s on 2 vCPUs (Intel Xeon).", "searches for saddles and their ends with a learned potential, and not DFT (238 atoms): 37 s on one shared H100.", "r²SCAN single point in our DFT code, 4 runs (238 atoms): 96 to 149 s each on 16 vCPUs (AMD EPYC 9755, Intel Xeon 6975P-C).", "r²SCAN relaxation of a reaction's end in our DFT code, 9 runs (236 to 238 atoms): 166 to 536 s each on 16 vCPUs (AMD EPYC, Intel Xeon, Intel Xeon 6975P-C).", "r²SCAN elastic band in our DFT code, 3 runs (238 atoms): 1,861 to 3,825 s each on 16 vCPUs (AMD EPYC 9755, Intel Xeon).", "HSE06 relaxation in our DFT code (237 atoms): 712 s on 16 vCPUs (AMD EPYC).", "HSE06 single point with a search for lower states in our DFT code, 4 runs (237 to 238 atoms): 1,194 to 2,864 s each on 32 vCPUs (AMD EPYC, AMD EPYC 9755, Intel Xeon).", "HSE06 relaxation of a reaction's end in our DFT code (238 atoms): 1,128 s on 16 vCPUs (Intel Xeon).", "HSE06 relaxation of a reaction's end in our DFT code (238 atoms): 49 s on one H100.", "HSE06 single point with a search for lower states in our DFT code, 2 runs (236 to 238 atoms): 51 to 63 s each on one H100.", "HISS single point with a search for lower states in our DFT code, 3 runs (236 to 238 atoms): 1,218 to 4,022 s each on 32 vCPUs (AMD EPYC, Intel Xeon).", "HISS single point with a search for lower states in our DFT code, 2 runs (237 to 238 atoms): 78 to 79 s each on one H100.", "r²SCAN displacements of hydrogen in our DFT code, 3 runs (238 atoms): 498 to 866 s each on 16 vCPUs (AMD EPYC, Intel Xeon)."]}